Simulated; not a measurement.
{"formula": "LaZnSbO", "space_group": "P4/nmm", "property": "quasiparticle band gap", "method": {"name": "G₀W₀ from HSE06, without phonons or spin–orbit coupling", "program": "dft", "known_error": "In our tests on six crystals whose gaps in r²SCAN are too narrow to start from, G₀W₀ from HSE06 without spin–orbit coupling was 0.1 to 0.5 eV wider than the measured gap."}, "notes": ["Spin–orbit coupling on Sb can narrow the gap by tenths of an eV or more where its p or d states form a band edge, above all a degenerate one.", "The DFT code gives the quasiparticle levels, and our own scripts extrapolate them in plane waves and k-points and interpolate them onto a denser mesh of k-points.", "Coordinates of k are in the reciprocal axes of the conventional cell."], "caution": "Some of these results are doubtful; see the notes after them.", "values": {"band_gap_eV": 0.89, "gap_type": "direct, or nearly so", "valence_top_at": "Γ", "conduction_bottom_at": "Γ", "least_direct_gap_eV": 0.89, "numerical_error_eV": 0.06, "quasiparticle_weight_at_valence_top": 0.8, "quasiparticle_weight_at_conduction_bottom": 0.8, "gap_between_the_same_states_in_HSE06_eV": 0.59, "gap_between_the_same_states_with_bare_exchange_eV": 5.0, "band_gap_with_spin_orbit_eV": null}, "structure": {"origin_choice": 2, "cell": {"a": 4.228, "c": 9.602}, "sites": [["La", "2c", 0.25, 0.25, 0.3796], ["Zn", "2a", 0.75, 0.25, 0], ["Sb", "2c", 0.25, 0.25, 0.8226], ["O", "2b", 0.75, 0.25, 0.5]], "relaxed_in": "r²SCAN", "starting_structure": "a calculated one from the Materials Project"}, "ground_state": {"method": "r²SCAN", "program": "dft", "energy_above_hull_meV_per_atom": 0, "band_gap_eV": 0.2, "band_gap_with_spin_orbit_eV": 0.0, "magnetic_order": "none"}, "notes_on_the_results": {"notes": ["Other k-points, in another valley or along a flat band, lie so near an edge in energy that whether the gap is direct is too close to tell. Taken at face value, the valence band is 0.04 eV lower at a point near k = (0.22, 0, 0) than at Γ.", "On 72 k-points, with the screening and the empty bands cut off at 100 eV, G₀W₀'s gap is an unconverged 0.86 eV. Extrapolating the mesh, from 36 and 72 points, changes that by +0.02 eV. Extrapolating the basis, by runs with harder PAW files and cutoffs of up to 260 eV on a coarser mesh, and by a remainder that is fitted to higher cutoffs in small cells, changes it by +0.01 eV. The numerical error is about ±0.06 eV, mostly from the basis.", "The gap with spin–orbit coupling isn't given as a value. The coupling leaves r²SCAN with little or no gap. Adding its shifts all the same would leave 0.70 eV, which may be far out."]}, "run_times": {"this_property": ["G₀W₀@HSE06 quasiparticle energies with their ground state, 2 runs (8 atoms, 434 bands, 100 eV screening cutoff): 18 s (4 k-points) and 73 s (36 k-points) on 4 vCPUs (AMD EPYC).", "G₀W₀@HSE06 quasiparticle energies with their ground state, 4 runs (8 atoms): from 13 s (4 k-points, 477 bands, 105 eV screening cutoff) to 45 s (4 k-points, 1,692 bands, 260 eV screening cutoff) on 16 vCPUs (AMD EPYC), summing to 1.9 min.", "r²SCAN single point with band energies, 2 runs (8 atoms, 128 k-points): 8 s (bands at 14 k-points) and 8 s (bands at 2 k-points) on 4 vCPUs (AMD EPYC).", "r²SCAN+SOC single point with band energies (8 atoms, 100 k-points, with a search for the band edges over many further k-points): 26 s on 16 vCPUs (AMD EPYC).", "Together these used 45 vCPU-minutes."]}}